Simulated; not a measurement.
{"formula": "PbWO4", "space_group": "I4_1/a", "property": "the elastic constants, and the bulk, shear and Young's moduli", "method": {"name": "small strains, starting from the crystal as relaxed in MS2", "program": "VASP 6.6.1", "run_in": "MS2", "as_run": ["VASP strained the relaxed crystal, in MS2."], "in_general": "The cell is strained slightly along each independent direction, its atoms are relaxed, and the elastic constants are read from the stresses, in the ground state's own method and magnetic order. The moduli are Hill's means for a dense polycrystal at 0 K. They say how a perfect crystal gives at first, and nothing of when it yields or breaks. Our DFT code, VASP or ABINIT gives the forces and stresses, and our own scripts fit the constants to them. Outside our DFT code they also relax the atoms, and they correct VASP's stress for its cutoff."}, "notes": ["VASP strained the relaxed crystal, in MS2."], "caution": "Some of these results are doubtful; see the notes after them.", "values": {"bulk_modulus_in_GPa": null, "shear_modulus_in_GPa": null, "Young's_modulus_in_GPa": null}, "structure": {"origin_choice": 2, "cell": {"a": 5.464, "c": 11.991}, "sites": [["Pb", "4a", 0, 0.25, 0.125], ["W", "4b", 0, 0.25, 0.625], ["O", "16f", 0.1431, 0.0177, 0.7077]], "relaxed_in": "MS2", "starting_structure": "a measured one from the Crystallography Open Database"}, "notes_on_the_results": {"notes": ["Stiffness: no reliable result. Two cells with opposite strains lie on average 0.05 meV per atom lower than they would if their stress were linear in the strain, so the stresses give no reliable elastic constants. That happens where the atoms are about to shift off their places, and any strain of that kind tips them.", "A linear fit to the stresses all the same gives, in GPa, C₁₁ = 118, C₁₂ = 71.0, C₁₃ = 54.5, C₃₃ = 97.2, C₄₄ = 24.5, C₆₆ = 40.2, C₁₆ = −12.9 (atoms relaxed under strains of about 1%, x along a and y in the plane of a and b). Hill's mean of those gives a bulk modulus of 76.1 GPa and a shear modulus of 26.5 GPa. These numbers may be far off, and don't count as results."]}, "run_times": {"this_calculation": ["The learned potential PET-OMat, finite-difference Hessian to precondition DFT's relaxation, 5 runs (12 atoms): 10 to 12 s each on 4 vCPUs (Intel Xeon), summing to 54 s.", "VASP, MS2 relaxation in a fixed cell for the elastic constants, 5 runs (12 atoms, 128 k-points): from 1.9 min (2 steps) to 21 min (7 steps) on 16 vCPUs, summing to 55 min.", "Together these used 15 vCPU-hours."]}}